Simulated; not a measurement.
{"film": "amorphous In–Ga–Zn oxide (In:Ga:Zn = 4:2:3)", "defect": "one added H", "method": "Plane-wave PAW DFT in VASP 6.6.1, with the potentials In_d, Ga_d_GW, Zn, O and H, at 450 eV, in a periodic amorphous cell of about 72 metal atoms, made self-consistent at the one k-point (¼, ¼, ¼). Each run begins with a rough one in PBEsol, which in a charged cell gives a BRMIX warning, as it starts from neutral atoms. Every run is a single point at a structure that r²SCAN relaxed in our DFT code, in a cell that a learned potential had quenched. A defect's structure is a minimum from a search about one site. It needn't be the lowest there, nor its charge the stable one. The cell has one defect for about 100 O, and a uniform background cancels any charge. Its O are matched to the perfect film's by the least movement, which also names any vacant site, and a distance from the defect is from the nearest of that site and its H. The O K edge is the absorption of X-rays by one O's 1s electron, in the dipole approximation, as the mean of three polarisations. The cell is made self-consistent, without spin, with a whole 1s electron or half of one taken from that O and from the cell, in the meta-GGA r²SCAN or LAK. With that density held, the empty levels are found at four special k-points. A line's energy is its level, plus the cost in total energy of the whole hole in the same functional, plus one constant for each method, which puts crystalline ZnO's highest peak at 537.6 eV, the median of seven published spectra, which span 1.1 eV. Lines are Gaussians, 1 eV wide at half height, and there are no vibrations or excitations of a second electron. Everything is for 528 to 548 eV. The edge is where the cross-section first reaches 0.25 Mb, the mean energy is weighted by it, and a peak is a maximum that stands out by 3% of the highest. An initial-state shift is the depth of r²SCAN's 1s level with no hole, less the mean in the perfect cell. For that, the levels of the half of the atoms that lie furthest from the defect are aligned with the perfect cell's. The O is the hydroxyl's, or at a vacancy the one within 4 Å whose level the vacancy changes most, up or down. It's compared with the O at the same site of the perfect film. A film's spectrum would be the mean over all its O. The initial-state shifts aren't corrected for the charged defect's periodic images or background. In, Ga and Zn count as bonded to O within 2.65, 2.35 and 2.5 Å, and to H within 2.45, 2.2 and 2.25, and H to O within 1.3.", "film's_making": "The film is modelled by 6 cubic, periodic and stoichiometric cells of 168 atoms, with no surface and no hydrogen of their own. A learned potential cooled each from a melt, at 10 K/ps from 1,900 to 700 K, at no pressure. 2 more of this film's cells were dropped for beginning to crystallise. r²SCAN relaxed the cells to zero pressure, though a cube keeps a shear stress of about 1 GPa, and aged them: it put a vacancy (neutral, and +2) or a proton at each O, or a hydride beside each metal atom, relaxed, undid that and relaxed again, and kept any form that was over 0.04 eV lower with no O–O or metal–metal bond. A wider search can still find lower ones. A sputtered or ALD film isn't made so, and its structure may differ.", "known_errors": "At three sites in r²SCAN with a whole hole, a 3×3×3 mesh in place of the four k-points changed the cross-section by 1% on average, and moved the edge and peaks by at most 0.1 eV, though a faint peak can come or go. No larger cell was tried, and no second code has repeated a spectrum.", "lab_check": "Six measured peaks of crystalline β-Ga₂O₃, In₂O₃ and Mg(OH)₂ were compared with our nearest ones. On the scale that we had fixed beforehand, from the highest peaks of ZnO and MgO, r²SCAN's with a whole hole were 1.0 eV off on average, or 30% of the peaks' spacing, which misses our bar of 15%. That matched different peaks of MgO, so after seeing the spectra we set the scale here on ZnO alone. On it the miss is 0.5 eV (15%) with a whole hole in either functional, which is no fresh test. Half a hole does as well on the oxides, but gives no separate first peak in the hydroxide. The heights weren't checked, and we found no measured spectrum of a film like these or of a defect.", "series": "O K edges: added H atoms in amorphous In–Ga–Zn oxide (In:Ga:Zn = 4:2:3)", "cell": {"name": "cell 5, site 151", "atoms_with_no_defect": "In32 Ga16 Zn24 O96", "side_Å": 12.91, "film's_density_g/cm³": 6.04}, "charge": "+1", "hydrogen_is": "a hydroxyl", "atoms_within_4_Å_of_the_defect_or_described_below,_by_their_numbers_in_this_cell,_xyz_in_Å": "H 168: 0.00 0.00 0.00; O 151: -0.19 0.83 -0.48; O 154: -1.36 -1.51 0.89; O 83: 2.01 -1.07 -0.68; In 30: -2.16 0.59 -1.27; In 24: 0.81 0.76 -2.46; Zn 48: 0.61 2.82 -0.29; O 159: -0.95 -0.36 -2.86; O 135: -2.85 1.21 0.67; In 31: 3.16 0.62 -0.05; O 161: 2.12 2.06 -1.30; In 8: -2.21 -0.17 2.38; O 90: -1.01 1.67 2.68; O 77: 2.65 0.76 2.05; Ga 47: -2.53 -2.40 -0.27; Zn 69: -0.36 -2.70 2.23; Zn 57: 1.00 1.87 2.84; O 106: 1.13 3.29 1.45; O 109: -0.91 3.56 -1.09; Zn 52: -0.69 -2.34 -2.98; O 85: -3.56 -0.98 -1.10; In 13: 2.47 -3.04 0.22", "O": "atom 151", "is": "a hydroxyl's O", "neighbours_(and_how_many_O_each_metal_has)": "In at 2.13 Å (5 O), Zn at 2.16 Å (4 O), In at 2.22 Å (5 O); H at 0.976 Å", "from_the_defect_Å": 0.98, "in_the_perfect_film": "Zn at 1.96 Å (4 O), In at 2.02 Å (5 O), In at 2.08 Å (5 O)", "moved_from_there_Å": 0.32, "initial-state_shift_in_r²SCAN_eV": 1.21, "of_which_the_change_from_the_perfect_film_eV": 1.87, "absorption_in_the_perfect_film": {"cross-section_in_Mb_at_every_0.5_eV_from_528_eV": {"r²SCAN, whole hole": "0.00 0.00 0.00 0.01 0.06 0.15 0.29 0.44 0.57 0.72 0.74 0.61 0.54 0.56 0.58 0.55 0.56 0.66 0.77 0.78 0.77 0.75 0.69 0.59 0.57 0.60 0.56 0.52 0.52 0.48 0.42 0.39 0.37 0.35 0.34 0.34 0.34 0.35 0.35 0.35 0.32", "r²SCAN, half a hole": "0.00 0.00 0.01 0.04 0.10 0.20 0.34 0.44 0.61 0.79 0.80 0.69 0.61 0.61 0.59 0.57 0.61 0.74 0.87 0.89 0.87 0.87 0.77 0.70 0.77 0.76 0.72 0.70 0.66 0.59 0.53 0.48 0.45 0.45 0.43 0.40 0.40 0.39 0.39 0.37 0.36", "LAK, whole hole": "0.00 0.00 0.00 0.02 0.07 0.15 0.30 0.43 0.55 0.71 0.72 0.60 0.54 0.56 0.57 0.53 0.55 0.64 0.75 0.78 0.77 0.74 0.65 0.55 0.53 0.57 0.54 0.51 0.50 0.45 0.40 0.38 0.36 0.34 0.33 0.34 0.34 0.35 0.35 0.34 0.30"}, "peaks_in_eV_(and_Mb)": {"r²SCAN, whole hole": "532.8 (0.76), 534.9 (0.58), 537.3 (0.79), 540.5 (0.60)", "r²SCAN, half a hole": "532.8 (0.82), 537.3 (0.90), 540.2 (0.78)", "LAK, whole hole": "532.7 (0.74), 534.8 (0.57), 537.4 (0.78), 540.5 (0.57)"}, "edge_eV": {"r²SCAN, whole hole": 530.87, "r²SCAN, half a hole": 530.68, "LAK, whole hole": 530.84}, "mean_energy_eV": {"r²SCAN, whole hole": 538.49, "r²SCAN, half a hole": 538.63, "LAK, whole hole": 538.46}}, "absorption_with_the_defect": {"cross-section_in_Mb_at_every_0.5_eV_from_528_eV": {"r²SCAN, whole hole": "0.00 0.00 0.00 0.00 0.00 0.00 0.00 0.00 0.01 0.05 0.14 0.29 0.48 0.67 0.90 1.02 1.02 0.94 0.83 0.87 1.13 1.27 1.10 0.93 0.76 0.59 0.51 0.47 0.44 0.46 0.49 0.51 0.54 0.53 0.44 0.38 0.37 0.35 0.33 0.33 0.37", "r²SCAN, half a hole": "0.00 0.00 0.00 0.00 0.00 0.00 0.00 0.01 0.03 0.08 0.18 0.31 0.45 0.63 0.71 0.66 0.67 0.68 0.62 0.63 0.83 1.11 1.46 1.62 1.33 0.95 0.73 0.60 0.60 0.62 0.63 0.66 0.70 0.64 0.53 0.50 0.46 0.42 0.40 0.42 0.44", "LAK, whole hole": "0.00 0.00 0.00 0.00 0.00 0.00 0.00 0.00 0.01 0.05 0.12 0.27 0.46 0.71 1.03 1.15 1.01 0.89 0.80 0.84 1.05 1.15 1.01 0.88 0.75 0.59 0.50 0.47 0.43 0.44 0.48 0.50 0.52 0.52 0.45 0.39 0.36 0.34 0.32 0.33 0.36"}, "peaks_in_eV_(and_Mb)": {"r²SCAN, whole hole": "535.7 (1.03), 538.4 (1.27), 544.2 (0.55)", "r²SCAN, half a hole": "534.9 (0.71), 539.4 (1.62), 544.0 (0.70)", "LAK, whole hole": "535.4 (1.15), 538.4 (1.16), 544.3 (0.53)"}, "edge_eV": {"r²SCAN, whole hole": 533.38, "r²SCAN, half a hole": 533.27, "LAK, whole hole": 533.45}, "mean_energy_eV": {"r²SCAN, whole hole": 539.47, "r²SCAN, half a hole": 540.12, "LAK, whole hole": 539.43}}, "change_from_the_perfect_film_eV": {"edge": {"r²SCAN, whole hole": 2.51, "r²SCAN, half a hole": 2.58, "LAK, whole hole": 2.6}, "mean energy": {"r²SCAN, whole hole": 0.98, "r²SCAN, half a hole": 1.49, "LAK, whole hole": 0.97}}, "run_times": ["r²SCAN ground state, with core levels and field gradients, in VASP, 2 runs (168 to 169 atoms): 657 to 732 s each on 16 vCPUs (AMD EPYC).", "r²SCAN single point with a core hole, and its absorption at that density, in VASP, 2 runs (168 to 169 atoms): 1,741 to 2,142 s each on 16 vCPUs (AMD EPYC, Intel Xeon).", "r²SCAN single point with half a core hole, and its absorption at that density, in VASP, 2 runs (168 to 169 atoms): 2,116 to 3,563 s each on 16 vCPUs (AMD EPYC, Intel Xeon).", "LAK single point with a core hole, and its absorption at that density, in VASP, 2 runs (168 to 169 atoms): 2,383 to 2,849 s each on 16 vCPUs (AMD EPYC).", "LAK ground state, with core levels and field gradients, in VASP, 2 runs (168 to 169 atoms): 897 to 938 s each on 16 vCPUs (AMD EPYC)."]}